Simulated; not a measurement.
{"formula": "RbAsIF3", "space_group": "P-1", "property": "spin–orbit splittings at the band edges", "method": {"name": "r²SCAN with spin–orbit coupling", "program": "dft", "known_error": "In our tests on 11 semiconductors with no atom heavier than tellurium, r²SCAN's split-off energies were typically 5% under the measured ones (in Carrier and Wei, arXiv:cond-mat/0403409), while its gaps are usually too narrow, and its spin splittings have had only one test against measurement (Sakano et al., arXiv:1205.3005)."}, "notes": ["The bands, and so the gap, were made self-consistent with spin–orbit coupling, with no atom moved.", "The crystal has an inversion, which with time reversal keeps every level twofold, so no band's spins are split.", "Coordinates of k are in the reciprocal axes of the conventional cell.", "The remaining notes are on the crystal's structure and ground state.", "The gap of a halide in r²SCAN is typically 25 to 35% too narrow, by our tests.", "With spin–orbit coupling a gap in r²SCAN is usually too narrow, so it needn't be nearer the real one than the gap without."], "caution": "The crystal's structure or ground state is in some doubt; see the notes after the results.", "structure": {"cell": {"a": 5.256, "b": 8.018, "c": 8.079, "alpha": 65.88, "beta": 79.46, "gamma": 73.3}, "sites": [["Rb", "2i", 0.1335, 0.1836, 0.1356], ["As", "2i", 0.3381, 0.5914, 0.2771], ["I", "2i", 0.2573, 0.1895, 0.6163], ["F", "2i", 0.1564, 0.5174, 0.1675], ["F", "2i", 0.335, 0.8011, 0.0762], ["F", "2i", 0.3602, 0.5267, 0.8067]], "relaxed_in": "r²SCAN", "starting_structure": "a calculated one from the Alexandria database"}, "values": {"r²SCAN_gap_without_the_coupling_eV": 3.81, "r²SCAN_gap_with_the_coupling_eV": 3.69, "valence_top_at": "zone-boundary point k = (0, 0.5, 0)", "conduction_bottom_at": "near k = (0.02, 0.56, 0.19)", "valence_spin_splitting_meV": 0, "valence_spin_splitting_coefficient_α_eV_Å": 0, "conduction_spin_splitting_meV": 0, "conduction_spin_splitting_coefficient_α_eV_Å": 0}, "ground_state": {"method": "r²SCAN", "program": "dft", "energy_above_hull_meV_per_atom": 0, "magnetic_order": "none"}, "notes_on_the_results": {"notes": ["Without the coupling, neither edge is a threefold level that lies clear of the other bands, so no split-off energy is given.", "The remaining notes are on the crystal's structure and ground state.", "The crystal's relaxation moved far from the starting structure."]}, "run_times": {"this_property": ["r²SCAN+SOC single point with band energies (12 atoms, 36 k-points, with a search for the band edges over many further k-points): 25 s on 16 vCPUs (Intel Xeon)."]}}